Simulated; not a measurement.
{"formula": "Ca4U2O9", "space_group": "P-3c1", "property": "magnetic ground state among collinear orders", "method": {"name": "r²SCAN+U (U = 1 eV on uranium)", "program": "dft", "known_error": "On oxides and halides of Ce and uranium we have tested it on only two measured magnets, which are too few to give its error."}, "notes": ["The moments are spins alone, and a site's is that within a sphere whose radius is about 0.4 of its atom's shortest bond.", "The values with spin–orbit coupling rest on a further run, with no atom moved and the spins started along c. All the others leave it out. A small change in an actinide's spin doesn't show that the coupling matters little.", "The moments on uranium are the spins alone, without the orbital moment, which opposes the spin and is usually as large or larger. The real moments on uranium, and their order, may be quite different, or they may vanish.", "In our tests on UO₂, CeO₂ and CeF₃, the gap in r²SCAN+U was about 1 to 3 eV too narrow (against the measured gaps in Chen and Kaltsoyannis, J. Phys. Chem. C 126, 11426, 2022; Lukens et al., Chemical Science, 2023; and Itoh et al., Journal of Luminescence, 2009).", "With spin–orbit coupling a gap in r²SCAN+U is usually too narrow, so it needn't be nearer the real one than the gap without."], "caution": "Some of these results are doubtful; see the notes after them.", "values": {"magnetic_order": "antiferromagnetic", "kind_of_order_is_decided_in_this_method": true, "net_moment_μB_per_formula_unit": 0.0, "site_moments_μB": {"U": [0.88, -0.88]}, "with_spin_orbit": {"sizes_of_spin_moments_μB": {"U": 0.81}}, "without_it_on_the_same_k_points": {"sizes_of_spin_moments_μB": {"U": 0.88}}, "list_of_orders": [{"order": "the ground state's order (spins opposed in all of the U–U pairs at 3.28 Å, all at 4.37 Å and none at 5.82 Å)", "energy_meV_per_magnetic_atom": -2.7}, {"order": "spins opposed in all of the U–U pairs at 3.28 Å, all at 4.37 Å and 2/3 at 5.82 Å", "energy_meV_per_magnetic_atom": -2.3}, {"order": "spins opposed in all of the U–U pairs at 3.28 Å, none at 4.37 Å and none at 5.82 Å", "energy_meV_per_magnetic_atom": -2.0}, {"order": "spins opposed in all of the U–U pairs at 3.28 Å, none at 4.37 Å and 2/3 at 5.82 Å", "energy_meV_per_magnetic_atom": -1.6}, {"order": "parallel spins", "energy_meV_per_magnetic_atom": 0}]}, "structure": {"cell": {"a": 5.82, "c": 15.292}, "sites": [["Ca", "4d", "1/3", "2/3", 0.0206], ["Ca", "4d", "1/3", "2/3", 0.3086], ["U", "4c", 0, 0, 0.1428], ["O", "6f", 0.2702, 0, 0.25], ["O", "12g", 0.0387, 0.3459, 0.9138]], "relaxed_in": "r²SCAN+U (U = 1 eV on uranium)", "starting_structure": "a calculated one from the Alexandria database"}, "ground_state": {"method": "r²SCAN+U", "program": "dft", "energy_above_hull_meV_per_atom": 35}, "notes_on_the_results": {"notes": ["By their coarse meshes of k-points, the list's energies can be several meV off.", "Spins are opposed in all of the U–U pairs at 3.28 Å and in all at 4.37 Å. The spins form alternating (001) layers, 3.3 to 4.4 Å apart.", "This is the lowest state found from ten collinear starts. The list's distances and energies, per U, are from rougher runs with fewer k-points, on the structure relaxed from parallel spins. With the full k-points, and relaxed only where that promised a gain, this state lies 2.7 meV per U below parallel spins. Relaxing this order promised next to no gain, so its structure is the one to which the parallel start relaxed. The list leaves out further states, from −1.3 up.", "The electrons with a U may settle in several states, and this is the lowest that a search found in this cell."]}}